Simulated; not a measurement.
{"formula": "C4H2N5NaO", "space_group": "P2_1/c", "property": "band gap", "method": {"name": "HSE06, without phonons or spin–orbit coupling, but for the values that name the coupling", "program": "dft"}, "notes": ["HSE06's band edges were sought on its k-mesh, at points where the ground state's bands lie at or near their edges, and where its own levels pointed to a narrower gap. So a place that symmetry doesn't fix is usually taken from those bands, and is only rough.", "Coordinates of k are in the reciprocal axes of the conventional cell."], "values": {"band_gap_eV": 5.05, "gap_type": "indirect", "valence_top_at": "near k = (0.33, 0, 0.23)", "conduction_bottom_at": "zone-boundary point k = (0, 0, 0.5)", "least_direct_gap_eV": 5.13, "least_direct_gap_at": "near k = (0.03, 0.08, 0.28)", "band_gap_with_spin_orbit_eV": 5.05}, "structure": {"cell": {"a": 3.569, "b": 20.327, "c": 9.602, "beta": 97.94}, "sites": [["Na", "4e", 0.1497, 0.1215, 0.1951], ["C", "4e", 0.0269, 0.1306, 0.7035], ["C", "4e", 0.0873, 0.1263, 0.5622], ["C", "4e", 0.111, 0.0853, 0.8133], ["C", "4e", 0.2661, 0.0219, 0.8105], ["O", "4e", 0.3789, 0.6935, 0.3482], ["N", "4e", 0.0094, 0.113, 0.9303], ["N", "4e", 0.1231, 0.684, 0.7416], ["N", "4e", 0.1298, 0.6718, 0.6069], ["N", "4e", 0.1416, 0.1224, 0.4466], ["N", "4e", 0.3911, 0.5304, 0.3057], ["H", "4e", 0.3025, 0.7365, 0.3074], ["H", "4e", 0.3457, 0.6978, 0.4472]], "relaxed_in": "r²SCAN+rVV10", "starting_structure": "a measured one from the Crystallography Open Database"}, "ground_state": {"method": "r²SCAN+rVV10", "program": "dft", "energy_above_hull_meV_per_atom": 321, "band_gap_eV": 4.18, "magnetic_order": "none"}, "notes_on_the_results": {"notes": ["Spin–orbit coupling doesn't change the gap in r²SCAN on this structure, and so is taken not to change HSE06's."], "on_the_method": {"known_error": "In our tests on crystals other than halides to which it gave 4 to 6 eV, HSE06 missed 14 measured band gaps by 0.4 eV on average, nearly always too narrow, and 28 edges of absorption by as much, either way."}}, "run_times": {"this_property": ["HSE06 single point with band energies (52 atoms, 10 k-points, bands at 8 k-points): 37 s on 32 vCPUs (AMD EPYC).", "r²SCAN single point, 2 runs (52 atoms): 9 s (16 k-points) and 42 s (60 k-points) on 16 vCPUs.", "r²SCAN single point with band energies, 2 runs (52 atoms, 16 k-points): 18 s (bands at 32 k-points) and 23 s (bands at 42 k-points) on 16 vCPUs (AMD EPYC).", "r²SCAN+SOC single point with band energies (52 atoms, 16 k-points, with a search for the band edges over many further k-points): 45 s on 16 vCPUs (AMD EPYC).", "Together these used 56 vCPU-minutes.", "Of these, the runs added for a study of the band edges with spin–orbit coupling (methods run: r²SCAN, r²SCAN+SOC) used 37 vCPU-minutes.", "A calculation may also rest on runs that weren't added for it."]}}